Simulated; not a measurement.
{"formula": "Mg2GeSe4", "space_group": "Pnma", "property": "point defect", "of": {"defect": "Ge on Mg's site", "site": ["Mg", "4a", 0, 0, 0]}, "method": {"name": "DD-RSH-CAM supercell at one k-point, with the atoms held where r²SCAN left them after a search in PBEsol, and corrected for its size", "program": "VASP 6.6.1, with our DFT code for the band gap and the permittivities, and pydefect 0.10.1 for the correction", "known_error": "This sort of defect wasn't checked systematically, but donors' levels deeper than 0.1 eV were 0.4 eV from measured ones on average, and anion vacancies' 0.2 eV."}, "notes": ["Charges from +2 to 0 were calculated, in a supercell of 56 atoms whose images lie 10.1 Å apart. There, at one mean-value k-point, away from Γ, VASP relaxed twelve defect structures with PBEsol, and then, with r²SCAN, the best at each charge that the defect held. A relaxation stops, often at its first step in the second functional, once it is predicted to gain under 4 meV more in the first or 8 meV in the second, and that gain is counted. One that runs out of steps may have up to 50 meV left. The size correction (after Kumagai and Oba) uses a static permittivity of 9.8 to 11.5 by axis. Of two sites it is on the one that is lowest at a charge of +2, by 0.23 eV in PBEsol. Its other charges were started only there, and on another site its levels may differ.", "Only the nearest neighbours are listed, so longer bonds may be left out.", "The remaining notes are on the crystal's structure and ground state.", "The gap in r²SCAN is typically 20 to 30% too narrow, by our tests."], "caution": "Some of these results are doubtful; see the notes after them.", "structure": {"cell": {"a": 13.503, "b": 7.856, "c": 6.341}, "sites": [["Mg", "4a", 0, 0, 0], ["Mg", "4c", 0.2312, 0.25, 0.4968], ["Ge", "4c", 0.4116, 0.25, 0.9108], ["Se", "4c", 0.0709, 0.25, 0.748], ["Se", "4c", 0.4073, 0.25, 0.2787], ["Se", "8d", 0.168, 0.5157, 0.2458]], "relaxed_in": "r²SCAN", "starting_structure": "a calculated one from the Materials Project"}, "values": {"host_band_gap_eV": 2.93, "stable_charges": [2, 1, 0], "further_charges_may_be_stable": true, "transition_levels": [{"charges": "+2/+1", "above_valence_band_eV": 0.81, "below_conduction_band_eV": 2.12}, {"charges": "+1/0", "above_valence_band_eV": 1.08, "below_conduction_band_eV": 1.85}]}, "ground_state": {"method": "r²SCAN", "program": "our DFT code", "energy_above_hull_meV_per_atom": 0, "magnetic_order": "none"}, "notes_on_the_results": {"notes": ["VASP then ran DD-RSH-CAM on three of the defect's structures and on the perfect cell, with the atoms held. Those are the states that were stable in r²SCAN or might become so, and the hybrid hasn't tested any other charge. The valence-band top is the perfect cell's highest level, moved by r²SCAN's step from its k-point to the true top, and the gap of 2.9 eV is DD-RSH-CAM's by our DFT code. DD-RSH-CAM's share of exact exchange falls from 100% at short range to 17% at long range, which is the inverse of the crystal's electronic permittivity, and is half way between at 0.4 Å.", "As the Fermi level rises through the gap, the defect's charge goes from +2 to +1, then 0. (+2/+1) lies 0.81 eV above the valence-band top and 2.12 eV below the conduction-band bottom. (+1/0) lies 1.08 eV above the valence-band top and 1.85 eV below the conduction-band bottom. No negative state was found to be stable in the gap.", "Counting from the valence-band top, the study from r²SCAN's energies, in HSE06's gap of 2.4 eV, has (+2/+1) at 0.48 eV; (+1/0) at 0.86 eV. That puts (+2/+1) 1.95 eV and (+1/0) 1.56 eV below HSE06's conduction-band bottom.", "At a charge of +2, it has 6 Se at 2.60 to 2.64 Å, where Mg had 6 Se at 2.71 to 2.76 Å. At a charge of +1, with one unpaired electron and 71% of the atoms' spin on one Ge and four Se, it has 6 Se at 2.70 Å, where Mg had 6 Se at 2.71 to 2.76 Å. At a charge of 0, it has 6 Se at 2.77 to 2.81 Å, where Mg had 6 Se at 2.71 to 2.76 Å.", "No run was made at a negative charge, since the search stops where PBEsol shows no level of the defect's own for more electrons, so such a state isn't ruled out.", "The remaining notes are on the crystal's structure and ground state.", "Learned potentials relaxed some other structures of this formula and put them higher, and DFT didn't calculate them, so one may still be lower."]}, "run_times": {"this_property": ["Our DFT code, r²SCAN DFPT permittivity and Born charges with their ground state (28 atoms, 24 k-points, further k-points of its own for the field's response): 1.8 min on 16 vCPUs (AMD EPYC).", "Our DFT code, RPA@r²SCAN dielectric matrix at one q-point with its ground state (28 atoms, 2 k-points, 2,806 empty bands, 100 eV screening cutoff): 2.4 min on 16 vCPUs (AMD EPYC).", "Our DFT code, DD-RSH-CAM single point (28 atoms, 18 k-points): 1.9 min on 32 vCPUs (AMD EPYC).", "Our DFT code, DD-RSH-CAM's screened stand-in single point with band energies (28 atoms, 18 k-points, bands at 1 k-point): 5.2 min on 32 vCPUs (AMD EPYC).", "Our DFT code, r²SCAN single point (28 atoms, 18 k-points): 24 s on 4 vCPUs (AMD EPYC).", "Our DFT code, HSE06 single point with band energies (28 atoms, 18 k-points, bands at 1 k-point): 2.7 min on 32 vCPUs (AMD EPYC).", "Our DFT code, r²SCAN single point with band energies (28 atoms, 32 k-points, bands at 4 k-points): 13 s on 16 vCPUs (AMD EPYC).", "Our DFT code, r²SCAN DFPT Γ-point phonons, permittivity and Born charges with their ground state (28 atoms, 24 k-points, further k-points of its own for the field's response): 5.5 min on 16 vCPUs (AMD EPYC).", "pydefect, finite-size charge corrections, 11 runs: 2 to 3 s each on 4 vCPUs (AMD EPYC), summing to 30 s.", "Its runs, timed or not, include those on the perfect crystal, and the semilocal search for the defect's structures."]}}